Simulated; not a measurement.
{"formula": "IrAgZn2", "space_group": "Fm-3m", "property": "optical response and colour of a metal", "method": {"name": "r²SCAN", "program": "dft", "known_error": "In our tests on 21 metals, its reflectance near 633 nm missed the measured one by 4 percentage points in the median, but by 19 to 28 in copper, TiN and AuAl₂, and in an earlier test by 38 in VN."}, "notes": ["The spectrum is that of independent particles, without local fields or spin–orbit coupling. The free electrons' damping isn't calculated, but taken as 0.1 eV. The transitions between bands are smeared by 0.1 eV, and their lifetimes, which would smooth peaks and dips, are left out.", "A reflectance is a flat surface's at normal incidence, and the colour is that of its mirror reflection in daylight. They and ε are means over polarisations. The film is free-standing and has that mean ε, and the sunlight is AM1.5G. The sphere is far smaller than the wavelength, and a value for a range is a mean over photon energy.", "r²SCAN puts the filled d bands of Ag too high, so any transitions from them begin too low, in a true metal by some tenths of an eV.", "The lowest plasmon is taken as the first energy at which ε₁ rises through zero with an ε₂ under 2, or under 5 if that zero is sharp. The strongest peak of energy loss can lie far higher. Over 8 eV ε₁ often grazes zero, so the plasmon can be many eV wide, and another zero could have counted. Its energy hasn't been tested against measurement."], "structure": {"cell": {"a": 6.122}, "sites": [["Ir", "4a", 0, 0, 0], ["Ag", "4b", 0.5, 0.5, 0.5], ["Zn", "8c", 0.25, 0.25, 0.25]], "relaxed_in": "r²SCAN", "starting_structure": "a calculated one from the Alexandria database"}, "values": {"unscreened_plasma_energy_of_free_electrons_eV": 7.17, "lowest_plasmon_eV": 13.07, "interband_onset_eV": null, "reflectance_percent": {"450 nm": 53, "550 nm": 63, "633 nm": 65, "650 nm": 64}, "permittivity_at_633_nm": {"ε1": -9.9, "ε2": 16}, "interband_ε2": {"0.5 eV": 41, "0.75 eV": 19, "1 eV": 19, "1.25 eV": 17, "1.5 eV": 13, "2 eV": 14, "3 eV": 7.2, "5 eV": 5.4}, "plasmonic_quality_−ε1/ε2_at_633_nm": 0.62, "colour_CIELAB": {"L*": 83, "a*": -1, "b*": 9, "C*": 9}, "sunlight_absorbed_by_an_opaque_piece_percent": 30, "daylight_through_a_10_nm_film_percent": 33, "absorption_of_a_small_sphere_in_water_um2_per_um3": {"400 to 700 nm": 26, "700 to 1350 nm": 4.7}, "mean_interband_ε2_from_800_to_2500_nm": 19}, "ground_state": {"method": "r²SCAN", "program": "dft", "energy_above_hull_meV_per_atom": 93, "magnetic_order": "none"}, "notes_on_the_results": {"notes": ["The mean ε₁ first rises through zero at 3.46 eV, but with an ε₂ of 6.6 that is too damped to count as a plasmon. The lowest zero that is sharp, or has little loss, is the plasmon at 13.07 eV.", "Up to 8 eV, the mean ε₂ of the transitions between bands has local peaks of 8.1 at 3.9 eV and 8.8 at 7.2 eV. It is already over 1 at 0.3 eV, the lowest energy that is looked at, so no onset is given. A clear window, in which it stays under 1 just above the plasmon, is looked for only where the plasmon lies under 5 eV.", "Between 0.5 and 5 eV, a small sphere of it in water absorbs with its most prominent peak at 4.92 eV, where its cross-section for each volume is 70 μm² per μm³ and ε is −0.25 + 5.6i. The sphere's plasmon needs ε₁ near −3.5 and a small ε₂."]}, "run_times": {"this_property": ["r²SCAN single point with independent-particle optics (4 atoms, 1,024 k-points, 56 bands, k·p interpolation between the k-points): 23 s on 4 vCPUs (Intel Xeon)."]}}